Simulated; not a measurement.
{"formula": "ZrSb", "space_group": "Cmcm", "property": "electric field gradients and quadrupole couplings", "method": {"name": "r²SCAN", "program": "dft", "known_error": "In our tests on 74 crystals, none a known magnet or with a U, 83 quadrupole couplings lay typically 10% from the measured ones, but small ones can be far off, and in four salts with nearly degenerate d orbitals Fe's Mössbauer splittings were mostly 1.6 to 3 times too large."}, "notes": ["The gradients are for atoms at rest. Vzz is the tensor's principal value of largest size. A coupling is the size of eQVzz/h, for the isotope's tabulated quadrupole moment Q (Stone, IAEA, INDC(NDS)-0833, 2021). A site's number counts its element's sites in the structure's order.", "Spin–orbit coupling is left out, which can move the gradients at and beside Sb. In our tests it moved some heavy elements' by next to nothing, and Bi's in Bi₂Se₃ by over half.", "The gradients are those of the magnetic state, whose order, uneven filling of the orbitals or slight distortion can give a site a gradient or an asymmetry that the structure's symmetry forbids. Where it makes a site's atoms differ, the largest is given. An NQR line leaves out the hyperfine field of that order, which would split it."], "caution": "Some of these results are doubtful; see the notes after them.", "values": {"sites": {"Zr1": {"Vzz_1e21_V_per_m2": 0.74, "asymmetry": 0.3, "isotope": "91Zr", "quadrupole_coupling_size_MHz": 3.13, "highest_NQR_line_MHz": 0.925}, "Zr2": {"Vzz_1e21_V_per_m2": 2.47, "asymmetry": 0.92, "isotope": "91Zr", "quadrupole_coupling_size_MHz": 10.5, "highest_NQR_line_MHz": 2.81}, "Sb1": {"Vzz_1e21_V_per_m2": 1.81, "asymmetry": 0.79, "Vzz_axis": "along c", "isotope": "121Sb", "quadrupole_coupling_size_MHz": 23.8, "highest_NQR_line_MHz": 6.51}, "Sb2": {"Vzz_1e21_V_per_m2": -14.3, "asymmetry": 0.65, "Vzz_axis": "at 17° to its shortest bond (to Zr)", "isotope": "121Sb", "quadrupole_coupling_size_MHz": 188, "highest_NQR_line_MHz": 52.6}}}, "structure": {"cell": {"a": 3.857, "b": 10.485, "c": 14.111}, "sites": [["Zr", "4c", 0, 0.1233, 0.25], ["Zr", "8f", 0, 0.4285, 0.1077], ["Sb", "4c", 0, 0.8337, 0.25], ["Sb", "8f", 0, 0.1414, 0.0487]], "relaxed_in": "r²SCAN", "starting_structure": "a calculated one from the Materials Project"}, "ground_state": {"method": "r²SCAN", "program": "dft", "energy_above_hull_meV_per_atom": 0, "magnetic_order": "ferromagnetic", "kind_of_order_is_decided_in_this_method": false}, "notes_on_the_results": {"notes": ["By Löwdin's projections, Sb1's p orbital along the axis of Vzz holds 1.25 electrons, and the two across it 1.26 each on average; Sb2's p orbital along the axis of Vzz holds 1.28 electrons, and the two across it 1.16 each on average. These counts move charge from anions to cations, so they compare only between sites with like neighbours, and to about 0.03 electron. In our tests an imbalance of under 0.2 electron followed the gradient poorly.", "At Zr1 and Zr2, a coarser mesh of k-points may change the gradient by up to a quarter, or by 0.04 × 10²¹ V/m² where it is small.", "Where the asymmetry is near 1, Vzz's sign and axis say little.", "The remaining notes are on the crystal's structure and ground state.", "The magnetic order is undecided, since the lowest states are too close to rank with confidence. DFT often gives a metal weak moments that the real one lacks, so this one's may not be real."]}, "run_times": {"this_property": ["r²SCAN single point with electric field gradients, 2 runs (12 atoms, spin-polarised): 50 s (300 k-points) and 59 s (648 k-points) on 16 vCPUs (AMD EPYC).", "r²SCAN single point (12 atoms, 300 k-points, spin-polarised): 55 s on 16 vCPUs (AMD EPYC).", "Together these used 44 vCPU-minutes."]}}